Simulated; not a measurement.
{"formula": "Rb2ReOCl5", "space_group": "I4mm", "property": "Bader charges", "method": {"name": "r²SCAN+rVV10, with Bader's analysis of the density", "program": "our DFT code", "known_error": "In our tests on over 100 crystals, our DFT code's and VASP's mean charges of an element differed by 0.01 e in the median, and by about 0.3 e at most, in perchlorates, where our DFT code's match a calculation with all the electrons."}, "notes": ["Sites are numbered by element in the order of the structure's list, and are given only where an element's atoms differ by 0.05 e or more.", "A Bader charge is not an oxidation state: in a salt it's usually smaller, and in an alloy it also counts how the atoms share the space.", "Our own script averages the atoms' charges, and gives any maximum of the density on a bond between two like atoms of a non-metal or metalloid to those atoms.", "The values leave out spin–orbit coupling."], "caution": "The crystal's structure or ground state is in some doubt; see the notes after the results.", "values": {"mean_charges_e": {"Rb": 0.88, "Re": 2.1, "O": -0.78, "Cl": -0.61}, "charges_of_unlike_sites_e": {"Cl1": -0.66, "Cl2": -0.6}, "mean_basin_volumes_Å3": {"Rb": 26.6, "Re": 12.4, "O": 18.9, "Cl": 29.3}}, "structure": {"cell": {"a": 7.092, "c": 9.222}, "sites": [["Rb", "4b", 0, 0.5, 0], ["Re", "2a", 0, 0, 0.2268], ["O", "2a", 0, 0, 0.0449], ["Cl", "2a", 0, 0, 0.4929], ["Cl", "8c", 0.2371, 0.2371, 0.25]], "relaxed_in": "r²SCAN+rVV10", "starting_structure": "a calculated one from the Alexandria database"}, "ground_state": {"method": "r²SCAN+rVV10", "program": "our DFT code", "energy_above_hull_meV_per_atom": 49, "magnetic_order": "none"}, "notes_on_the_results": {"notes": ["The remaining notes are on the crystal's structure and ground state.", "At its size, the gap in r²SCAN+rVV10 is typically 20 to 40% too narrow, by our tests, and can be under half the real one."]}, "run_times": {"this_property": ["Our DFT code, r²SCAN+rVV10 single point with Bader charges (9 atoms, 192 k-points): 35 s on 4 vCPUs (Intel Xeon)."]}}